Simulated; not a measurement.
{"formula": "Zr2Pd3", "space_group": "Cmcm", "property": "electric field gradients and quadrupole couplings", "method": {"name": "r²SCAN", "program": "our DFT code", "known_error": "In our tests on 74 crystals, 83 quadrupole couplings of various elements lay typically 10% from the measured ones, and within 25% four times in five, though small ones can be far off."}, "notes": ["The gradients are for atoms at rest. Vzz is the tensor's principal value of largest size. A coupling is the size of eQVzz/h, for the isotope's tabulated quadrupole moment Q (Stone, IAEA, INDC(NDS)-0833, 2021). A site's number counts its element's sites in the structure's order."], "caution": "Some of these results are doubtful; see the notes after them.", "values": {"sites": {"Zr": {"Vzz_1e21_V_per_m2": 2.47, "asymmetry": 0.3, "isotope": "91Zr", "quadrupole_coupling_size_MHz": 10.5, "highest_NQR_line_MHz": 3.1}, "Pd1": {"Vzz_1e21_V_per_m2": -3.32, "asymmetry": 0.47, "Vzz_axis": "along a (towards a neighbouring Pd)", "isotope": "105Pd", "quadrupole_coupling_size_MHz": 52.9, "highest_NQR_line_MHz": 15.3}, "Pd2": {"Vzz_1e21_V_per_m2": -5.92, "asymmetry": 0.05, "Vzz_axis": "along its bonds to Pd and Zr", "isotope": "105Pd", "quadrupole_coupling_size_MHz": 94.5, "highest_NQR_line_MHz": 28.3}}}, "structure": {"cell": {"a": 14.845, "b": 4.929, "c": 4.862}, "sites": [["Zr", "8g", 0.1099, 0.2383, 0.25], ["Pd", "4c", 0, 0.7087, 0.25], ["Pd", "8g", 0.1976, 0.729, 0.25]], "relaxed_in": "r²SCAN", "starting_structure": "a calculated one from the Alexandria database"}, "ground_state": {"method": "r²SCAN", "program": "our DFT code", "energy_above_hull_meV_per_atom": 21, "magnetic_order": "none"}, "notes_on_the_results": {"notes": ["By Löwdin's projections, Pd1's d orbitals hold 9.21 electrons, and dxy + dx²−y² − (dxz + dyz)/2 − dz² is +0.03, with z along the axis of Vzz; Pd2's d orbitals hold 9.23 electrons, and dxy + dx²−y² − (dxz + dyz)/2 − dz² is +0.03, with z along the axis of Vzz. These counts move charge from anions to cations, so they compare only between sites with like neighbours, and to about 0.03 electron. A positive imbalance makes Vzz more positive, but uneven p orbitals, which aren't counted, often outweigh it.", "The gradient at Pd1 and Pd2 is what is left of large parts that cancel. In our repeats of gradients over 0.3 × 10²¹ V/m² that passed our other checks, our DFT code's and VASP's sizes differed by over a quarter at 3 of 36 sites of Pd and 12 of 55 of Pt.", "At Zr, a coarser mesh of k-points may change the gradient by up to a quarter, or by 0.04 × 10²¹ V/m² where it is small."]}, "run_times": {"this_property": ["Our DFT code, r²SCAN single point with electric field gradients, 2 runs (10 atoms): 8 s (972 k-points) and 23 s (2,304 k-points) on 16 vCPUs.", "Our DFT code, r²SCAN single point (10 atoms, 480 k-points): 82 s on 4 vCPUs (Intel Xeon).", "Together these used 14 vCPU-minutes."]}}